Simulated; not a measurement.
{"formula": "C20H12Cl2N2", "space_group": "P-1", "property": "effective masses", "method": {"name": "r²SCAN+rVV10 without spin–orbit coupling or phonons, as the bare bands' conductivity masses, averaged over each edge's carriers at 300 K", "program": "The DFT code and BoltzTraP2 26.3.1"}, "notes": ["A carrier's mass is the harmonic mean over directions.", "The distance to the next band is the least at one k-point, among the states within 0.1 eV of the edge.", "A density-of-states mass gives the effective density of states at 300 K, and can lie under the conductivity mass where a band isn't parabolic.", "Values are capped at 50 mₑ. A heavier mass is only rough, and the interpolation's noise can make it far too light.", "Coordinates of k are in the reciprocal axes of the conventional cell.", "The remaining notes are on the crystal's structure and ground state.", "In a crystal of molecules, the gap in r²SCAN+rVV10 was typically 35 to 45% narrower than by G₀W₀ in our tests."], "caution": "Some of these results are doubtful; see the notes after them.", "structure": {"cell": {"a": 5.902, "b": 11.762, "c": 11.522, "alpha": 104.67, "beta": 90.41, "gamma": 97.46}, "sites": [["C", "2i", 0.0217, 0.1764, 0.4012], ["C", "2i", 0.0357, 0.2752, 0.8169], ["C", "2i", 0.0756, 0.9402, 0.3081], ["C", "2i", 0.1141, 0.8148, 0.2678], ["C", "2i", 0.1342, 0.0293, 0.6478], ["C", "2i", 0.1609, 0.9113, 0.5997], ["C", "2i", 0.1599, 0.583, 0.226], ["C", "2i", 0.187, 0.1458, 0.9346], ["C", "2i", 0.2318, 0.1482, 0.3575], ["C", "2i", 0.2132, 0.2485, 0.8931], ["C", "2i", 0.1873, 0.4631, 0.2118], ["C", "2i", 0.2576, 0.0297, 0.312], ["C", "2i", 0.3227, 0.6732, 0.2991], ["C", "2i", 0.3499, 0.1266, 0.0123], ["C", "2i", 0.3709, 0.4351, 0.2675], ["C", "2i", 0.4078, 0.3319, 0.932], ["C", "2i", 0.425, 0.6871, -0.0073], ["C", "2i", 0.4661, 0.4758, 0.6615], ["C", "2i", 0.4567, 0.79, 0.9529], ["C", "2i", 0.4893, 0.3582, 0.6459], ["H", "2i", 0.0358, 0.0808, 0.9087], ["H", "2i", 0.0635, 0.3949, 0.1557], ["H", "2i", 0.2775, 0.0975, 0.6486], ["H", "2i", 0.2756, 0.6214, 0.9631], ["H", "2i", 0.3197, 0.8873, 0.5607], ["H", "2i", 0.3735, 0.2173, 0.3601], ["H", "2i", 0.3264, 0.0485, 0.0467], ["H", "2i", 0.3219, 0.5006, 0.6195], ["H", "2i", 0.4204, 0.006, 0.2778], ["H", "2i", 0.3668, 0.2881, 0.5913], ["H", "2i", 0.4258, 0.413, 0.9027], ["H", "2i", 0.3925, 0.343, 0.2555], ["N", "2i", -0.0134, 0.6116, 0.1665], ["N", "2i", 0.2934, 0.7885, 0.3194], ["Cl", "2i", 0.0157, 0.6758, 0.5426], ["Cl", "2i", 0.2579, 0.8127, 0.8517]], "relaxed_in": "r²SCAN+rVV10", "starting_structure": "a measured one from the Crystallography Open Database"}, "values": {"electron_mass_mₑ": 19, "electron_masses_by_direction_mₑ": {"at 10° from a": 7.7, "at 10° from c": "over 50", "at 2° from the normal to the ac plane": "over 50"}, "electron_density_of_states_mass_mₑ": 10, "effective_density_of_conduction_states_at_300_K_per_cm3": 8.3e+20, "conduction_bottom_at": "zone-boundary point k = (0.5, −0.5, 0)", "distance_to_the_next_conduction_band_eV": 0.04, "hole_mass_mₑ": 3.0, "hole_masses_by_direction_mₑ": {"at 20° from [1−1−1]": 2.1, "at 28° from [111]": 2.4, "along [11−1]": 9.1}, "hole_density_of_states_mass_mₑ": 2.7, "effective_density_of_valence_states_at_300_K_per_cm3": 1.1e+20, "valence_top_at": "Γ", "distance_to_the_next_valence_band_eV": 0.03}, "ground_state": {"method": "r²SCAN+rVV10", "program": "dft", "energy_above_hull_meV_per_atom": 290, "magnetic_order": "none"}, "notes_on_the_results": {"notes": ["Electrons, whose edge lies at the zone-boundary point k = (0.5, −0.5, 0): 7.65 mₑ at 10° from a, 51 at 10° from c and 250 at 2° from the normal to the ac plane, with a harmonic mean of 19.4. Their density-of-states mass, with all bands and valleys, is 10.3 mₑ. At the edge's own wavevector, the next band lies 0.08 eV higher. Among the states within 0.1 eV of the edge, that vertical distance falls to about 0.04 eV.", "HSE06 puts the conduction bottom at zone-boundary point k = (0.5, 0, 0), so the electrons' masses may differ from these.", "The remaining notes are on the crystal's structure and ground state.", "Its volume ends 6% smaller than in the measured structure from which it began. The calculation leaves out thermal and zero-point expansion."], "on_the_method": {"known_error": "We have no test on crystals of molecules or on bands as narrow as its electrons' and holes', whose masses depend strongly on the functional, and whose real carriers often hop as small polarons."}}, "run_times": {"this_property": ["r²SCAN+rVV10 single point with band energies, 6 runs (72 atoms, 16 k-points): from 24 s (bands at 1 k-point) to 1.9 min (bands at 320 k-points) on 16 vCPUs (Intel Xeon), summing to 7.9 min.", "BoltzTraP2, band interpolation and Boltzmann transport (72 atoms, 7 bands, 403 irreducible k-points): 4 s on 4 vCPUs (Intel Xeon).", "Together these used 2.1 vCPU-hours."]}}